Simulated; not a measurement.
{"material": "amorphous SiO₂/largely crystalline HfO₂ with an oxide layer of 75% In and 25% V", "family": "dipole layers between amorphous silica and largely crystalline hafnia", "design": {"dopant": "In", "codopant": "V", "share": 25}, "added_cations_1e14_per_cm2": {"In": 5.44, "V": 1.81}, "method": "Learned potentials made this structure. NEP89 quenched the two films, and PET-MAD relaxed them, and then, with every mass set to 25 u, melted the middle of the stack at 5000 K, held it at 3200 K for 4.5 ps, cooled it to 1400 K in 9 ps and then to 100 K, and relaxed it. r²SCAN at 500 eV (PAW, Γ point, dipole correction) then relaxed it for up to 12 steps, towards 0.12 eV/Å. Atoms tagged 0 stayed where the potentials put them, and those tagged 2 moved as one body. The undoped stacks' and crystalline oxides' values were calculated beforehand in the DFT code, with the same PAW files. A threshold shift is the vacuum step of a blank, which is the same stack with a layer of HfO₂, less this stack's.", "check_against_measurements": "This method missed its check: for six elements, differences between mean shifts were 0.32 V off, where 0.25 was allowed and predicting no change gives 0.44. That supports a large change's direction, and not its size. The other quantities are unchecked. No measured shift was compared for In. No measured shift was compared for V.", "limits": "There is no silicon channel, gate metal or fixed charge, and the layer was put at the interface by hand. The potentials have no explicit long-range electrostatics. PET-MAD's energies favour large dipoles more than r²SCAN's do, so it probably exaggerates differences between layers. The slab's free faces can set its gap. The melt's height is fixed by an assumed volume for each oxide, which the added thickness mostly repeats.", "note": "This is one small glass. Its step scatters from glass to glass by 0.6 to 1.2 V, depending on the layer, so only the mean of many is a prediction. A state's shares are as the DFT code divides it among the atoms, and another division would give other shares.", "zero_of_the_shifts": "The blank only adds HfO₂ to HfO₂, which should shift nothing, yet its vacuum step lies 0.26 ± 0.05 V from that of the stack with no layer, for an unknown cause. So the zero of these shifts is unsure by about that much, and those from the blank were mostly more negative than the measured ones. This layer's mean shift is negative from the blank and positive from the stack with no layer, so the calculation doesn't show which way it moves a threshold.", "threshold_shift_of_all_cells_V": {"mean": -0.093, "standard_error": 0.066, "cells": 123, "mean_from_the_stack_with_no_layer": 0.174}, "r2SCAN": {"vacuum_step_hafnia_less_silica_eV": -2.268, "slab_gap_eV": 2.102, "highest_filled_state_shares": {"O": 0.94, "Si": 0.0, "Hf": 0.04, "In": 0.01, "V": 0.0}, "lowest_empty_state_shares": {"O": 0.28, "Si": 0.0, "Hf": 0.02, "In": 0.01, "V": 0.68}, "threshold_shift_V": 1.177, "largest_force_left_eV_per_angstrom": 0.114, "dopants": {"In": {"effective_coordination_number": 4.05, "oxygen_bond_angstrom": 2.077, "share_of_its_oxygens_on_Si": 0.3, "share_of_its_oxygens_on_Hf": 0.65}, "V": {"effective_coordination_number": 3.95, "oxygen_bond_angstrom": 1.704, "share_of_its_oxygens_on_Si": 0.38, "share_of_its_oxygens_on_Hf": 0.38}}, "Si_O_Si_bridges": 42, "oxygens_on_one_Si": 12, "O_O_bonds": 0}, "structure_from_the_learned_potentials": {"cell_angstrom": [10.5, 10.5, 30.0], "elements": "O O O Si O O Si Si O O O O O O Si O O Si Si O O O Si O O Si Si Si Si O O O Si Si O O O O O O O O O Si O Si O O O O O O Si Si Si O Si O Si O Si O O Si O Si Si O O O O O O O Hf Hf O O O Hf O O O Hf O Hf Hf O O O O Hf O Hf O O Hf O Hf O Hf O O Hf O Hf O O O O O O Hf O O O O Hf Hf Hf O O O O O Hf O Hf O O O Hf Hf Hf O O Hf O Hf O O O O O O O O O In In V O O O O V O In O O In In O In O O", "tags": "0101010001001100011110011111000000101000011100110011001110000000111100112121111221111222211111112111122221221222211122112221111212112112212211211111111111111111111111", "positions_angstrom": [[1.491, 1.993, 9.118], [2.071, 4.367, 10.445], [9.067, 2.102, 5.612], [2.223, 10.222, 15.158], [9.126, 8.83, 7.77], [3.701, 6.743, 14.259], [10.117, 4.784, 8.494], [3.852, 3.66, 6.781], [1.049, 8.034, 7.836], [5.069, 8.541, 10.471], [8.272, 7.332, 5.769], [5.706, 0.946, 8.339], [7.262, 2.087, 10.155], [0.166, 10.22, 9.229], [5.2, 6.271, 7.396], [8.322, 10.027, 5.574], [3.523, 3.583, 8.341], [0.489, 1.082, 10.05], [2.685, 3.695, 11.829], [9.825, 4.82, 10.05], [1.414, 8.716, 12.311], [2.605, 4.09, 5.869], [10.39, 8.672, 8.772], [1.192, 0.615, 11.43], [7.456, 7.33, 10.511], [8.345, 2.366, 11.354], [8.066, 10.248, 12.957], [6.683, 8.704, 10.716], [1.323, 4.971, 6.243], [8.034, 4.657, 5.966], [4.728, 7.453, 6.39], [4.507, 6.543, 8.843], [7.152, 0.854, 9.09], [3.943, 8.838, 6.686], [2.604, 7.486, 10.391], [4.949, 4.838, 6.691], [6.071, 7.766, 15.321], [9.481, 3.463, 7.79], [6.614, 1.457, 5.893], [8.233, 0.871, 7.871], [0.058, 4.29, 5.504], [7.266, 9.905, 9.78], [1.212, 0.271, 14.011], [3.922, 7.891, 9.521], [1.112, 4.947, 7.871], [1.286, 8.006, 6.224], [9.727, 1.948, 10.596], [3.435, 2.521, 10.932], [4.82, 10.1, 6.259], [6.773, 6.34, 7.657], [7.725, 9.872, 14.509], [10.446, 7.808, 10.176], [9.26, 3.594, 6.172], [5.319, 1.043, 6.749], [2.632, 3.087, 9.57], [3.763, 10.431, 14.759], [0.715, 10.142, 12.617], [9.29, 6.03, 7.854], [9.034, 8.709, 6.145], [0.013, 8.662, 5.496], [8.076, 6.075, 6.773], [2.578, 8.879, 5.835], [1.52, 6.485, 5.746], [8.101, 0.973, 6.248], [5.945, 5.349, 13.615], [1.229, 7.537, 11.232], [4.41, 5.3, 13.922], [8.292, 3.821, 12.15], [3.565, 8.89, 8.265], [4.25, 2.17, 6.353], [1.531, 3.274, 12.864], [7.965, 1.305, 12.552], [6.88, 5.348, 23.798], [2.632, 1.844, 19.318], [4.168, 5.585, 23.898], [4.482, 8.873, 20.161], [0.524, 7.048, 20.624], [4.728, 2.576, 17.431], [6.032, 8.348, 18.965], [4.285, 1.682, 23.937], [8.192, 0.233, 23.94], [3.42, 9.865, 18.922], [2.053, 3.057, 16.75], [9.885, 8.787, 20.242], [5.136, 3.4, 20.5], [6.95, 7.275, 23.111], [1.386, 3.541, 22.329], [5.247, 7.298, 24.331], [10.466, 3.465, 23.917], [5.851, 0.128, 20.212], [7.816, 8.582, 17.134], [1.395, 3.454, 18.865], [3.016, 7.154, 17.04], [1.537, 0.14, 18.568], [8.246, 1.306, 21.588], [8.531, 7.356, 19.53], [9.543, 9.056, 23.733], [5.776, 5.715, 18.898], [4.286, 5.131, 20.015], [7.815, 3.92, 20.802], [8.99, 2.015, 19.838], [8.009, 8.033, 24.504], [8.295, 6.158, 21.967], [9.158, 5.085, 23.492], [5.675, 1.932, 22.504], [7.138, 9.959, 18.414], [2.699, 2.092, 22.856], [4.878, 5.372, 22.083], [2.277, 4.267, 20.585], [2.314, 4.998, 23.335], [2.963, 10.474, 24.097], [8.467, 8.989, 22.023], [6.37, 3.854, 22.35], [10.172, 3.703, 19.867], [3.368, 9.546, 21.782], [0.176, 1.716, 18.59], [10.242, 6.745, 23.977], [4.158, 8.912, 23.567], [7.195, 6.771, 18.003], [8.058, 7.756, 15.044], [4.616, 3.632, 24.412], [5.476, 10.493, 24.058], [8.003, 3.272, 23.396], [6.105, 0.296, 16.897], [0.597, 8.763, 18.515], [9.137, 5.424, 20.248], [3.649, 4.714, 12.634], [9.37, 1.777, 23.274], [3.299, 4.646, 18.235], [0.19, 0.327, 23.885], [8.59, 5.24, 18.231], [7.717, 4.594, 14.042], [6.812, 0.092, 22.432], [9.827, 5.56, 16.559], [9.64, 4.35, 14.918], [2.861, 7.325, 23.793], [1.672, 0.196, 22.364], [7.715, 5.894, 15.996], [1.278, 6.803, 22.586], [5.783, 8.746, 22.164], [0.305, 1.869, 21.784], [0.006, 5.083, 21.982], [0.82, 8.772, 22.7], [0.894, 10.192, 20.561], [8.838, 10.328, 19.428], [7.001, 3.052, 14.992], [1.842, 8.591, 15.097], [6.948, 9.316, 12.217], [5.547, 9.672, 15.247], [1.75, 7.066, 18.787], [2.485, 7.072, 15.467], [4.08, 4.422, 15.304], [9.609, 9.811, 12.645], [0.593, 6.282, 12.05], [1.829, 0.232, 16.613], [3.562, 3.704, 16.808], [1.354, 5.776, 15.337], [8.918, 6.172, 11.266], [3.427, 7.075, 20.13], [7.474, 1.841, 18.554], [6.728, 2.285, 16.732], [4.663, 1.678, 19.495], [9.827, 7.364, 15.955], [0.593, 4.884, 13.573], [8.5, 6.501, 13.383], [0.748, 5.36, 18.084]]}, "structure_after_r2SCAN": {"cell_angstrom": [10.5, 10.5, 30.0], "elements": "O O O Si O O Si Si O O O O O O Si O O Si Si O O O Si O O Si Si Si Si O O O Si Si O O O O O O O O O Si O Si O O O O O O Si Si Si O Si O Si O Si O O Si O Si Si O O O O O O O Hf Hf O O O Hf O O O Hf O Hf Hf O O O O Hf O Hf O O Hf O Hf O Hf O O Hf O Hf O O O O O O Hf O O O O Hf Hf Hf O O O O O Hf O Hf O O O Hf Hf Hf O O Hf O Hf O O O O O O O O O In In V O O O O V O In O O In In O In O O", "tags": "0101010001001100011110011111000000101000011100110011001110000000111100112121111221111222211111112111122221221222211122112221111212112112212211211111111111111111111111", "positions_angstrom": [[1.491, 1.993, 9.118], [2.201, 4.21, 10.57], [9.067, 2.102, 5.612], [2.525, 9.992, 14.982], [9.126, 8.83, 7.77], [4.007, 6.484, 14.096], [10.117, 4.784, 8.494], [3.852, 3.66, 6.781], [1.049, 8.034, 7.836], [5.11, 8.539, 10.464], [8.272, 7.332, 5.769], [5.706, 0.946, 8.339], [7.27, 2.073, 10.161], [0.198, 10.198, 9.234], [5.2, 6.271, 7.396], [8.322, 10.027, 5.574], [3.523, 3.583, 8.341], [0.528, 1.053, 10.041], [2.972, 3.441, 11.827], [9.891, 4.809, 10.056], [1.527, 8.682, 12.22], [2.605, 4.09, 5.869], [10.39, 8.672, 8.772], [1.257, 0.624, 11.42], [7.502, 7.319, 10.455], [8.386, 2.279, 11.337], [8.192, 10.149, 12.922], [6.725, 8.682, 10.701], [1.323, 4.971, 6.243], [8.034, 4.657, 5.966], [4.728, 7.453, 6.39], [4.507, 6.543, 8.843], [7.152, 0.854, 9.09], [3.943, 8.838, 6.686], [2.65, 7.441, 10.333], [4.949, 4.838, 6.691], [6.392, 7.533, 15.297], [9.481, 3.463, 7.79], [6.614, 1.457, 5.893], [8.233, 0.871, 7.871], [0.058, 4.29, 5.504], [7.29, 9.916, 9.801], [1.409, 0.117, 13.982], [3.959, 7.901, 9.508], [1.112, 4.947, 7.871], [1.286, 8.006, 6.224], [9.748, 1.88, 10.561], [3.582, 2.308, 10.797], [4.82, 10.1, 6.259], [6.773, 6.34, 7.657], [7.934, 9.737, 14.478], [10.468, 7.79, 10.171], [9.26, 3.594, 6.172], [5.319, 1.043, 6.749], [2.69, 3.002, 9.563], [4.042, 10.257, 14.508], [0.841, 10.089, 12.573], [9.29, 6.03, 7.854], [9.034, 8.709, 6.145], [0.013, 8.662, 5.496], [8.076, 6.075, 6.773], [2.578, 8.879, 5.835], [1.52, 6.485, 5.746], [8.101, 0.973, 6.248], [6.268, 5.229, 13.511], [1.294, 7.493, 11.174], [4.743, 5.052, 13.798], [8.433, 3.709, 12.12], [3.565, 8.89, 8.265], [4.25, 2.17, 6.353], [1.904, 3.075, 12.967], [8.033, 1.195, 12.518], [7.233, 4.949, 23.62], [2.967, 1.49, 19.194], [4.521, 5.186, 23.72], [4.849, 8.491, 20.002], [0.884, 6.654, 20.449], [5.07, 2.266, 17.286], [6.394, 8.007, 18.806], [4.638, 1.283, 23.759], [8.545, -0.166, 23.762], [3.819, 9.56, 18.796], [2.419, 2.707, 16.574], [10.237, 8.397, 20.067], [5.489, 3.01, 20.321], [7.302, 6.876, 22.934], [1.739, 3.142, 22.151], [5.599, 6.899, 24.153], [10.819, 3.066, 23.739], [6.218, -0.237, 20.088], [8.211, 8.296, 17.034], [1.744, 3.082, 18.67], [3.345, 6.898, 16.865], [1.9, -0.234, 18.42], [8.598, 0.909, 21.425], [8.889, 6.982, 19.378], [9.895, 8.656, 23.555], [6.127, 5.366, 18.766], [4.631, 4.74, 19.855], [8.186, 3.508, 20.622], [9.371, 1.627, 19.685], [8.362, 7.634, 24.326], [8.648, 5.759, 21.789], [9.511, 4.686, 23.314], [6.028, 1.532, 22.326], [7.483, 9.645, 18.275], [3.052, 1.692, 22.678], [5.231, 4.973, 21.905], [2.62, 3.906, 20.403], [2.667, 4.598, 23.157], [3.316, 10.075, 23.919], [8.82, 8.589, 21.845], [6.723, 3.454, 22.172], [10.526, 3.33, 19.655], [3.721, 9.158, 21.612], [0.546, 1.329, 18.412], [10.594, 6.346, 23.8], [4.51, 8.512, 23.389], [7.524, 6.442, 17.856], [8.388, 7.622, 14.992], [4.968, 3.233, 24.234], [5.829, 10.093, 23.88], [8.356, 2.873, 23.218], [6.371, -0.036, 16.795], [0.968, 8.39, 18.349], [9.482, 5.031, 20.062], [4.084, 4.392, 12.499], [9.722, 1.378, 23.096], [3.639, 4.324, 18.063], [0.543, -0.072, 23.707], [8.926, 4.899, 18.046], [7.989, 4.443, 14.013], [7.165, -0.307, 22.254], [10.179, 5.314, 16.4], [9.95, 4.141, 14.757], [3.214, 6.926, 23.615], [2.025, -0.204, 22.186], [8.051, 5.699, 15.875], [1.631, 6.403, 22.408], [6.136, 8.347, 21.986], [0.639, 1.49, 21.589], [0.353, 4.678, 21.804], [1.173, 8.372, 22.522], [1.243, 9.807, 20.399], [9.206, 9.952, 19.284], [7.314, 2.882, 14.941], [2.199, 8.356, 14.873], [7.043, 9.22, 12.226], [5.748, 9.392, 15.1], [2.12, 6.684, 18.622], [2.792, 6.826, 15.296], [4.448, 4.153, 15.168], [9.738, 9.75, 12.598], [0.725, 6.232, 11.999], [2.24, -0.102, 16.49], [3.915, 3.388, 16.638], [1.673, 5.534, 15.16], [8.978, 6.181, 11.23], [3.792, 6.706, 19.979], [7.876, 1.445, 18.373], [7.058, 1.924, 16.584], [5.0, 1.281, 19.311], [10.183, 7.121, 15.807], [0.826, 4.719, 13.354], [8.746, 6.39, 13.326], [1.092, 5.01, 17.903]]}, "run_times": ["melt and quench of 2 cells with the learned potential PET-MAD, 64 runs (166 atoms): 2,128 to 5,548 s each on 4 vCPUs (AMD EPYC, Intel Xeon).", "r²SCAN relaxation, 127 runs (166 atoms): 118 to 1,987 s each on 16 vCPUs (AMD EPYC, Intel Xeon).", "HSE06 single point, 4 runs (166 atoms): 522 to 996 s each on 16 vCPUs (AMD EPYC, Intel Xeon)."]}